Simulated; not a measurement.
{"property": "capture of carriers at a defect's level", "host": "4H-SiC", "formula": "SiC", "space_group": "P6_3mc", "defect": "Ga on a site of Si next to Mg on a site of Si", "symbol": "Ga_Si–Mg_Si", "level": "(0/-1)", "lies_on": "the hexagonal site of Si and the quasi-cubic site of Si", "series": ["Capture at the levels of Ga_Si–Mg_Si in 4H-SiC", "Capture at the (0/-1) level of Ga_Si in 4H-SiC, alone and with a neighbouring defect", "Capture at the (0/-1) level of Mg_Si in 4H-SiC, alone and with a neighbouring defect"], "method": "Every value is calculated by DFT, and not measured, in our plane-wave PAW DFT code. Each is under its method's name: the screened hybrid HSE06; DD-r²SCAN, which is r²SCAN with a share of 1/ε∞ = 0.151 of unscreened exact exchange; the middle-range hybrid HISS; or plain r²SCAN, whose gap is too narrow. The cell has 160 sites, on r²SCAN's lattice, with a shifted 2×2×2 k-mesh and smooth cutoffs centred on 390 eV (HSE06, DD-r²SCAN, HISS and r²SCAN). Each charge's start came from a search of many sites, shapes and spins in r²SCAN and HSE06, on an earlier build. HSE06 relaxed those starts. To find two states that a downhill path joins, one charge's structure is then given the other charge and relaxed. Each method relaxed both states at those spins, and followed each along the line through the minima, with closed shells kept unpolarised. Lower electronic states were searched for at both minima's structures, and not at the other points. The points take a looser SCF tolerance than the default, which moved a test's energy by under 0.2 meV. Where the carrier leaves its orbital on the defect, the difference of the two curves is extended as a straight line. Levels have Kumagai and Oba's correction (Phys. Rev. B 89, 195205), and count from that method's own band edges. The ions beyond the cell are added, as a second vibration that a point charge displaces, to the relaxation energies, Huang–Rhys factors, light, barriers and cross-sections. Cross-sections follow Alkauskas, Yan and Van de Walle (Phys. Rev. B 90, 075202), on each method's anharmonic curves. All take HSE06's electron–phonon coupling with the bands within 26 meV of the edge, uncorrected for the cell's charge, and a point charge's Sommerfeld factor at HSE06's harmonic mean mass. That analysis is by our own code. There is no spin–orbit coupling, dispersion term, vibrational entropy or narrowing of the gap by vibrations.", "lab_check": {"result": "This kind missed most of the marks that were set before it was compared with measurements. Only its levels passed. The figures are HSE06's, mostly for Si, Ge and GaN, and no gate oxide or silicon nitride was checked.", "levels": "Passed in HSE06 and DD-r²SCAN, and missed in the other two. 55 of 57 were found, and missed by 0.13 eV on average (10% of the gap), and by up to 0.67. DD-r²SCAN's missed by 0.13, HISS's by 0.18 and r²SCAN's by 0.28. Differences within a host missed by 0.14 eV, which is 90% of their mean size, though those over 0.2 eV had the right sign in 93% of pairs. The only three in oxides (Ga₂O₃ and ZnO) were all about 0.4 eV too shallow (34 to 71% of their depth). HSE06's gaps of GaN and AlN are 8% too narrow, and the other hybrids' 5 to 16% too wide. Oxides' gaps may be further off.", "relaxation_energies": "Missed. 20 were too large by 0.17 eV on average (53% of the measured mean), as an offset and not a factor, and the other hybrids' were larger still. In GaN about 0.07 eV of that comes from how the measured ones are defined. Changes within a host were good to 28%, and those over 0.1 eV had the right sign in 96% of pairs. Ten phonon energies were 37% too low, largely as they leave out the ions beyond the cell.", "light": "Missed. All 16 energies were too low, by 0.45 eV on average (17%; DD-r²SCAN's missed by 12% and HISS's by 11%) and by up to 1.3 in ZnO, though changes over 0.2 eV within a host all had the right sign. Ten widths in GaN were within 11% on average, but their order was unreliable.", "cross_sections": "Missed badly. 30 of 44 got a value. The 16 that release under three times their relaxation energy were off by a median factor of 10, and by up to 10⁵. The other 14 were off by a median factor of about 6,000, and by up to 10¹⁰ or more, nearly all too low, as were all 7 at attractive centres.", "barriers": "Missed. The cross-sections' own had a value for only 11, which missed by 0.02 eV on average, or as much as their size. Of the 16 classical barriers on the curves, 8 were under 0.1 eV, and the rest were 0.12 to 2.3 eV. So a high barrier or a small cross-section here doesn't show that the real capture is slow."}, "known_error": "A random sample, of 69 levels of 25 defects, was repeated in HSE06 in a cell about twice as large, at one k-point. In gaps over 2 eV the levels moved by 0.3% of the gap on average, the relaxation energies by 1.5% of their mean and the barriers by 5% of theirs. In narrower gaps those were 1.3%, 7% and 27%, the last mostly in a few cases. Cross-sections typically moved under twofold, but at worst by over 10⁵ (in Ge). By the later, fuller set of those repeats, about one in nine distances between the minima, and one in seven Huang–Rhys factors, moved by 10% or more. Searching 26 crossings in all coordinates changed their barriers by about 20% of their mean, and lowered 5 by over 0.1 eV. In a small cell, VASP's HSE06 repeated 172 sums of the two relaxation energies to 0.3% of their mean in the wider gaps, and to 0.5% in the narrower. In one more it ended in another electronic state, and was 55% higher. A barrier that rests on an extended curve is rough. Searching 61 defects again, with three times the random moves, found a lower state at 7 of their 183 stable charges (4%).", "definitions": "Q is the mass-weighted distance along the straight line from the higher charge's minimum (x = 0) to the lower's (x = 1). A charge's relaxation energy is its energy at the other's structure above its own minimum. Its phonon energy is from the cell's curvature along Q about that minimum, and its Huang–Rhys factor counts the phonons in its relaxation. A barrier on the curves is the least classical energy at which the two states meet, with the carrier at its band's edge. Tunnelling or a crossing off the line can make a real activation energy far lower, and a repulsive centre's field adds to it. Marcus's is (released − λ)²/4λ, for the mean relaxation energy λ, where the two are within twofold. A capture is inverted if it releases more than the final charge's relaxation energy. Light's energies are vertical ones, between the level and that band's edge. They're given where they lie in the gap and both charges keep the carrier on the defect, and don't show that it glows. A width is at half height, for a Gaussian. It takes one vibration along the line for all those in the cell, and so is narrower than they would give wherever soft and stiff ones both take part. A cross-section is for direct capture by many phonons alone, into one final structure, and is the coefficient over √(3kT/m), with the density-of-states mass. It leaves out capture through excited or hydrogen-like states, other vibrations, Auger capture and light, so a real one can be far larger. The carrier is taken to be in its band, though many oxides trap holes by themselves. A host's atom between the sites, with an empty site beside it, has sometimes just swung aside by about 1 Å, with its bonds whole. A small v is a vacancy.", "notes_with_values_in_HSE06_unless_they_name_another_method": ["Some of these results are doubtful; see the notes after them."], "band_gap_eV": {"HSE06": 3.14, "DD-r²SCAN": 3.5, "HISS": 3.68, "r²SCAN": 2.61}, "level_above_valence_band_eV": {"HSE06": 0.65, "DD-r²SCAN": 0.78, "HISS": 0.85, "r²SCAN": 0.38}, "distance_between_the_minima_u½Å": {"HSE06": 0.74, "DD-r²SCAN": 0.76, "HISS": 0.85, "r²SCAN": 0.59}, "longest_move_of_an_atom_Å": {"HSE06": 0.06, "DD-r²SCAN": 0.06, "HISS": 0.07, "r²SCAN": 0.04}, "part_of_each_relaxation_energy_from_ions_beyond_the_cell_eV": 0.09, "states": [{"charge": 0, "net_spin_μB": 3, "structure_in_HSE06": "One Mg lies on a 4-fold site of Si, with 4 C at 2.08 to 2.17 Å. One Ga lies on a 4-fold site of Si, with 4 C at 1.99 Å. Those two atoms are 3.03 Å apart.", "relaxation_energy_eV": {"HSE06": 0.29, "DD-r²SCAN": 0.3, "HISS": 0.38, "r²SCAN": 0.2}, "phonon_energy_meV": {"HSE06": 56, "DD-r²SCAN": 56, "HISS": 58, "r²SCAN": 53}, "Huang_Rhys_factor": {"HSE06": 4.3, "DD-r²SCAN": 4.5, "HISS": 5.7, "r²SCAN": 2.8}}, {"charge": -1, "net_spin_μB": 2, "structure_in_HSE06": "One Mg lies on a 4-fold site of Si, with 4 C at 2.05 to 2.16 Å. One Ga lies on a 4-fold site of Si, with 4 C at 1.98 to 1.99 Å. Those two atoms are 3.06 Å apart.", "relaxation_energy_eV": {"HSE06": 0.32, "DD-r²SCAN": 0.34, "HISS": 0.43, "r²SCAN": 0.22}, "phonon_energy_meV": {"HSE06": 62, "DD-r²SCAN": 63, "HISS": 64, "r²SCAN": 60}, "Huang_Rhys_factor": {"HSE06": 4.5, "DD-r²SCAN": 4.8, "HISS": 6.1, "r²SCAN": 2.9}}], "electron_capture": {"reaction": "Ga_Si–Mg_Si(0) + e⁻ → Ga_Si–Mg_Si(-1)", "centre": "neutral", "energy_released_eV": {"HSE06": 2.49, "DD-r²SCAN": 2.72, "HISS": 2.83, "r²SCAN": 2.23}, "barrier_rests_on_an_extended_curve_in": "HSE06, DD-r²SCAN, HISS and r²SCAN", "barrier_on_the_curves_eV": {"HSE06": "over 2.5", "DD-r²SCAN": "over 2.5", "HISS": "over 2.5", "r²SCAN": "over 2.5"}, "Marcus's_barrier_eV": {"HSE06": "over 2.5", "DD-r²SCAN": "over 2.5", "HISS": "over 2.5", "r²SCAN": "over 2.5"}, "emitted_light_eV": {"HSE06": 2.17, "DD-r²SCAN": 2.38, "HISS": 2.4, "r²SCAN": 2.01}, "its_width_at_0_K_eV": {"DD-r²SCAN": 0.36, "HISS": 0.42, "r²SCAN": 0.3}, "absorbed_light_that_frees_the_carrier_eV": {"HSE06": 2.78, "DD-r²SCAN": 3.03, "HISS": 3.21, "r²SCAN": 2.43}, "doubts_on_the_cross_section": "In HSE06 the capture releases over three times its relaxation energy, where one vibration gives far too little, and other routes usually take over.", "direct_multiphonon_cross_section_at_300_K_cm²": {"HSE06": "under 1e-24", "DD-r²SCAN": "under 1e-24", "HISS": "under 1e-24", "r²SCAN": "under 1e-24"}, "in_HSE06": {"coupling_eV_per_u½Å": 0.0024, "coupling_taken_at": "Ga_Si–Mg_Si(-1)", "Sommerfeld_factor_at_300_K": 1.0}}, "hole_capture": {"reaction": "Ga_Si–Mg_Si(-1) + h⁺ → Ga_Si–Mg_Si(0)", "centre": "attractive", "energy_released_eV": {"HSE06": 0.65, "DD-r²SCAN": 0.78, "HISS": 0.85, "r²SCAN": 0.38}, "barrier_rests_on_an_extended_curve_in": "r²SCAN", "barrier_on_the_curves_eV": {"r²SCAN": 0.05}, "Marcus's_barrier_eV": {"HSE06": 0.1, "DD-r²SCAN": 0.16, "HISS": 0.12, "r²SCAN": 0.03}, "emitted_light_eV": {"HSE06": 0.36, "DD-r²SCAN": 0.48, "HISS": 0.47, "r²SCAN": 0.18}, "its_width_at_0_K_eV": {"DD-r²SCAN": 0.34}, "absorbed_light_that_frees_the_carrier_eV": {"HSE06": 0.97, "DD-r²SCAN": 1.12, "HISS": 1.28, "r²SCAN": 0.59}, "doubts_on_the_cross_section": "An attractive centre often captures much faster through its hydrogen-like states.", "direct_multiphonon_cross_section_at_300_K_cm²": {"HSE06": 4.5e-15, "DD-r²SCAN": 1.5e-15, "HISS": 2.6e-15, "r²SCAN": 1.3e-14}, "its_range_among_the_hybrids_in_decades": 0.5, "in_HSE06": {"coupling_eV_per_u½Å": 0.09, "coupling_taken_at": "Ga_Si–Mg_Si(-1)", "Sommerfeld_factor_at_300_K": 13.0, "coefficient_at_300_K_cm³_per_s": 4.1e-08, "cross_section_cm²": {"150 K": 7.4e-15, "450 K": 4e-15}, "its_activation_energy_near_300_K_eV": -0.01}}, "agreement_between_methods": {"the_level_lies": {"in the gap's lower half": "HSE06, DD-r²SCAN, HISS and r²SCAN"}, "the_lower_barrier_on_the_curves_is": {"the hole's": "HSE06, DD-r²SCAN, HISS and r²SCAN"}, "the_electron's_capture_is": {"inverted": "HSE06, DD-r²SCAN, HISS and r²SCAN"}, "the_hole's_capture_is": {"inverted": "HSE06, DD-r²SCAN, HISS and r²SCAN"}, "range_of_λ_among_the_hybrids_as_percent_of_its_mean": 29}, "atoms_in_HSE06": {"orbital_that_takes_the_carrier": "By Löwdin's projections at x = 0.5 and one k-point, which can make like atoms differ, it has 34% on C5 (mostly p) and 25% on C7 (mostly p), and 7% on the half of the atoms that is furthest from the defect.", "bonds_and_near_distances_that_change_most_Å_from_0_to_-1": ["C7–Mg1 2.167 → 2.100", "C5–Mg1 2.115 → 2.050", "Si1–C5 1.872 → 1.825", "C6–Mg1 2.117 → 2.161", "Si4–C7 1.861 → 1.826", "C1–Mg1 2.080 → 2.111"], "columns": "atom | place at x = 0, in Å from the defect's middle | move to x = 1, in Å | moments at x = 0 and 1, in μB | Bader charges likewise", "nearest_atoms": ["Mg1 | 0.00 0.89 1.22 | -0.03 0.01 0.04 | 0.18 0.12 | 1.61 1.62", "Ga1 | 0.00 -0.89 -1.22 | 0.00 0.01 0.00 | 0.04 0.04 | 1.32 1.32", "C1 | 0.00 -1.14 0.75 | 0.01 -0.01 -0.01 | 0.45 0.46 | -2.25 -2.23", "C2 | 1.64 -1.82 -1.86 | 0.00 0.00 0.00 | 0.03 0.03 | -2.63 -2.64", "C3 | -1.64 -1.82 -1.86 | 0.00 0.00 0.00 | 0.03 0.02 | -2.63 -2.64", "C4 | 0.00 1.01 -1.83 | -0.01 0.01 -0.01 | 0.05 0.04 | -2.61 -2.62", "C5 | -1.75 1.91 0.62 | 0.05 -0.03 -0.01 | 0.39 0.06 | -2.52 -2.85", "C6 | 1.75 1.91 0.62 | 0.01 0.00 -0.01 | 0.39 0.44 | -2.51 -2.46", "C7 | 0.00 0.89 3.39 | 0.02 -0.01 -0.02 | 0.34 0.11 | -2.57 -2.80", "Si1 | -1.56 1.82 -1.24 | -0.01 0.01 0.04 | 0.04 0.01 | 2.87 2.88", "Si2 | -3.12 0.88 1.33 | 0.03 0.03 -0.03 | 0.03 0.01 | 2.87 2.87", "Si3 | -1.55 3.60 1.34 | -0.01 -0.04 -0.03 | 0.03 0.01 | 2.87 2.88", "Si4 | 1.56 -0.01 3.86 | -0.02 0.01 0.01 | 0.03 0.01 | 2.86 2.87"]}, "curves_in_HSE06": {"columns": "x | Q in u½Å | the cell's energy in eV above its own minimum, of Ga_Si–Mg_Si(0) | of Ga_Si–Mg_Si(-1). Brackets mark a point that the curve leaves out, as one charge's electrons are changing their state there or before it, and a dash one that wasn't obtained.", "points": ["-3.64 | -2.68 | 2.596 | –", "-2.66 | -1.96 | 1.397 | –", "-1.73 | -1.27 | 0.596 | –", "-0.83 | -0.61 | 0.139 | (0.431)", "0.00 | 0.00 | 0.000 | (0.230)", "0.25 | 0.18 | 0.013 | 0.135", "0.50 | 0.37 | 0.050 | 0.061", "0.75 | 0.55 | 0.113 | 0.015", "1.00 | 0.74 | 0.200 | 0.000", "1.76 | 1.29 | 0.588 | 0.146", "2.53 | 1.86 | (1.122) | 0.608", "3.30 | 2.43 | – | 1.406", "4.11 | 3.02 | – | 2.605"]}, "host_crystal": {"primitive_cell_Å": ["3.0779 0.0000 0.0000", "-1.5390 2.6655 0.0000", "0.0000 0.0000 10.0772"], "supercell_matrix": [[0, 4, 0], [2, -1, -1], [-5, -2, 0]], "nearest_image_Å": 12.3, "means_over_directions_in_r²SCAN": {"optical_permittivity": 6.64, "static_permittivity": 10.0, "mean_longitudinal_optical_phonon_meV": 121}, "masses_of_one_band_and_valley_in_HSE06": {"electron": {"density_of_states": 0.35, "harmonic_mean": 0.34}, "hole": {"density_of_states": 1.6, "harmonic_mean": 0.68}}}, "notes_on_the_results": {"notes_with_values_in_HSE06_unless_they_name_another_method": ["In the search for starts Ga_Si–Mg_Si(-1) had another spin within 0.1 eV, so its spin is undecided.", "In HSE06 the carrier changes its orbital on the defect between the minima. The curves keep to one orbital, so barriers beyond that change are less sure."]}, "run_times": ["HSE06 relaxation and search for lower electronic states in our DFT code, 3 runs (160 atoms): 26 to 36 s each on one H100.", "HSE06 in our DFT code: both charges' relaxations, the points of both curves, and the searches for lower electronic states (160 atoms): 282 s on one H100.", "HSE06 relaxation of the perfect supercell, and band edges in the primitive cell, in our DFT code (160 atoms): 12 s on one H200.", "HSE06 electron–phonon couplings with the band edges in our DFT code (160 atoms): 122 s on one H100.", "DD-r²SCAN in our DFT code: both charges' relaxations, the points of both curves, and the searches for lower electronic states (160 atoms): 262 s on one H100.", "DD-r²SCAN relaxation of the perfect supercell, and band edges in the primitive cell, in our DFT code (160 atoms): 15 s on one H100.", "HISS in our DFT code: both charges' relaxations, the points of both curves, and the searches for lower electronic states (160 atoms): 299 s on one H100.", "HISS relaxation of the perfect supercell, and band edges in the primitive cell, in our DFT code (160 atoms): 33 s on one H200.", "r²SCAN in our DFT code: both charges' relaxations, the points of both curves, and the searches for lower electronic states (160 atoms): 1,354 s on 32 vCPUs (AMD EPYC 9755).", "r²SCAN relaxation of the perfect supercell, and band edges in the primitive cell, in our DFT code (160 atoms): 17 s on 32 vCPUs (AMD EPYC)."]}